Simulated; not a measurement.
{"formula": "Rb(HF)(H2PO4)", "space_group": "Pna2_1", "property": "Bader charges", "method": {"name": "r²SCAN, with Bader's analysis of the density", "program": "our DFT code", "known_error": "In our tests on over 100 crystals, our DFT code's and VASP's mean charges of an element differed by 0.01 e in the median, and by about 0.3 e at most, in perchlorates, where our DFT code's match a calculation with all the electrons."}, "notes": ["Sites are numbered by element in the order of the structure's list, and are given only where an element's atoms differ by 0.05 e or more.", "A Bader charge is not an oxidation state: in a salt it's usually smaller, and in an alloy it also counts how the atoms share the space.", "Our own script averages the atoms' charges, and gives any maximum of the density on a bond between two like atoms of a non-metal or metalloid to those atoms.", "The remaining notes are on the crystal's structure and ground state.", "The gap in r²SCAN is typically 20 to 30% too narrow, by our tests."], "values": {"mean_charges_e": {"Rb": 0.92, "H": 0.69, "P": 3.88, "O": -1.52, "F": -0.81}, "charges_of_unlike_sites_e": {"H1": 0.67, "H2": 0.73, "H3": 0.67, "O1": -1.55, "O2": -1.49, "O3": -1.5, "O4": -1.53}, "mean_basin_volumes_Å3": {"Rb": 26.2, "H": 1.2, "P": 2.9, "O": 18.0, "F": 19.4}}, "structure": {"cell": {"a": 9.032, "b": 4.628, "c": 11.954}, "sites": [["Rb", "4a", 0.1544, 0.1307, 0], ["H", "4a", 0.1025, 0.8644, 0.2923], ["H", "4a", 0.1027, 0.2493, 0.595], ["H", "4a", 0.214, 0.6801, 0.7909], ["P", "4a", 0.0222, 0.4221, 0.2552], ["O", "4a", 0.0249, 0.4695, 0.6421], ["O", "4a", 0.0988, 0.6645, 0.3273], ["O", "4a", 0.1135, 0.673, 0.8292], ["O", "4a", 0.1287, 0.1684, 0.2474], ["F", "4a", 0.1579, 0.0996, 0.5492]], "relaxed_in": "r²SCAN", "starting_structure": "a measured one from the Crystallography Open Database"}, "ground_state": {"method": "r²SCAN", "program": "our DFT code", "energy_above_hull_meV_per_atom": 0, "magnetic_order": "none"}, "run_times": {"this_property": ["Our DFT code, r²SCAN single point with Bader charges (40 atoms, 72 k-points): 20 s on 16 vCPUs (AMD EPYC)."]}}